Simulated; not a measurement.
{"series": "Ru(chd)* → Ru(cyclo[CH2CHCHCHCHCH])* + H* (chd is 1,3-cyclohexadiene, C6H8) on Ru(10-15)", "what_changes": "the layer that covers the face", "about": "These values are gathered from the members' own records, and the series may have further members that aren't given here. A pair of members is compared in the methods that have both. The methods disagree on it if two put it in opposite orders, each by more than any stated margin, and it's otherwise too close to tell if one is within that margin. Signs are counted likewise. A percentage is null where the mean size is within the margin. Agreement between methods doesn't show that they're right.", "quantities": [{"quantity": "the top above the reactants, in eV", "methods_and_checks": ["Plane-wave PAW DFT. rev-vdW-DF2 made the structures and vibrations, from starts that learned potentials proposed, and r²SCAN+rVV10, optB88-vdW and RPBE are single points on those structures. optB88-vdW is close kin to rev-vdW-DF2, so their agreement shows little. RPBE has no dispersion, so it binds large fragments too weakly, to the slab and to each other. A star marks what is adsorbed. Energies are electronic, with no zero-point energy unless they say so. PET-MAD ran with D3 dispersion. A covered cell keeps its whole layer, and no barrier to getting through that is counted. Against 15 barriers of small molecules on Ru, Rh, Ir and NiAl, derived from measurements (three are those of functionals that match molecular beams, one of them RPBE), the mean absolute error was 0.41 eV (46% of the mean size) in rev-vdW-DF2, 0.50 (55%) in r²SCAN+rVV10, 0.35 (39%) in optB88-vdW and 0.16 (18%) in RPBE. On average rev-vdW-DF2 put the 7 from the gas 0.56 eV (77%) too low, the 5 splittings on the surface 0.29 eV (31%) too low and the 3 recombinations 0.28 eV (22%) too high. In rev-vdW-DF2, 29 differences between them of over 0.2 eV (0.87 on average) were 58% off, and 86% had the right sign. So rev-vdW-DF2 missed our pass mark (0.2 eV and 25%, with differences under 50% off and 85% right in sign). RPBE met it. Trends between faces are barely tested. No measured case had a halogen, a precursor or a large ligand, or was on Mo or a silicide. That check is of clean faces. Among spectators only two values were checked, water's binding among O on Ru and CO's barrier to burning among O on Rh (with 0.44 of a layer, against the measured 0.5), and the mean absolute error was 0.18 eV (20% of the mean size) in rev-vdW-DF2, 0.33 (37%) in r²SCAN+rVV10, 0.18 (21%) in optB88-vdW and 0.27 (30%) in RPBE. These are too few for a pass."], "members": [{"member": "none", "rev-vdW-DF2": 0.28, "r²SCAN+rVV10": 0.31, "optB88-vdW": 0.3, "RPBE": 0.3}, {"member": "O*, 18 in the cell, or 13.3 a nm²", "note": "Its own record lists doubts. ", "rev-vdW-DF2": 0.82, "r²SCAN+rVV10": 0.78, "optB88-vdW": 0.91, "RPBE": 0.9}], "agreement": {"margin": 0.05, "all methods but RPBE": {"on_each_member's_sign": {"agree": 2, "disagree": 0}, "on_each_pair's_order": {"agree": 1, "disagree": 0}}, "all methods": {"on_each_member's_sign": {"agree": 2, "disagree": 0}, "on_each_pair's_order": {"agree": 1, "disagree": 0}}, "r²SCAN+rVV10 against rev-vdW-DF2": {"on_each_member's_sign": {"agree": 2, "disagree": 0}, "on_each_pair's_order": {"agree": 1, "disagree": 0}, "mean_difference": -0.005, "mean_absolute_difference_as_percent_of_the_mean_size": 6.4, "mean_absolute_difference_in_changes_between_members_as_percent_of_their_mean_size": 13.0}, "optB88-vdW against rev-vdW-DF2": {"on_each_member's_sign": {"agree": 2, "disagree": 0}, "on_each_pair's_order": {"agree": 1, "disagree": 0}, "mean_difference": 0.055, "mean_absolute_difference_as_percent_of_the_mean_size": 10.0, "mean_absolute_difference_in_changes_between_members_as_percent_of_their_mean_size": 13.0}, "RPBE against rev-vdW-DF2": {"on_each_member's_sign": {"agree": 2, "disagree": 0}, "on_each_pair's_order": {"agree": 1, "disagree": 0}, "mean_difference": 0.05, "mean_absolute_difference_as_percent_of_the_mean_size": 9.1, "mean_absolute_difference_in_changes_between_members_as_percent_of_their_mean_size": 11.1}}}]}